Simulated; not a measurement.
{"formula": "PuPb2", "space_group": "I4_1/amd", "property": "altermagnetism and spin splitting", "method": {"name": "r²SCAN", "program": "dft", "known_error": "Its classing of a given order agreed with a second analysis for all 137 antiferromagnets in our tests, so it is as sure as the calculated order and structure."}, "notes": ["These values belong to the calculated collinear order, which may well not be the real one, and another order would have others.", "The values leave out spin–orbit coupling.", "The remaining notes are on the crystal's structure and ground state.", "A partly filled 5f shell has several states in r²SCAN, and a calculation can end in one that is up to 0.1 eV per atom above the lowest, with another gap and another ranking of the magnetic orders. In our tests, r²SCAN's volumes for metals with moments on plutonium ran from 6% too small to 10% too large.", "The moments on plutonium are the spins alone, without the orbital moment, which opposes the spin and is usually as large or larger. The real moments on plutonium, and their order, may be quite different, and in many such metals they vanish. With five 5f electrons plutonium's real moment is about 1 μB at most, and with six it is zero, so a larger spin here doesn't mean a larger real moment.", "DFT can miss strong correlation in the 5f bands of plutonium, so the real states at the Fermi level may be quite different.", "r²SCAN can give a metal moments that are too large, or that the real one lacks, and can choose the wrong order."], "caution": "The crystal's structure or ground state is in some doubt; see the notes after the results.", "values": {"is_altermagnet": false, "largest_spin_moment_within_a_sphere_μB": 5.33, "best_other_order_less_best_altermagnet_meV_per_magnetic_atom": -26}, "structure": {"origin_choice": 2, "cell": {"a": 4.754, "c": 30.72}, "sites": [["Pu", "8e", 0, 0.25, 0.2987], ["Pb", "8e", 0, 0.25, 0.1235], ["Pb", "8e", 0, 0.25, 0.7879]], "relaxed_in": "r²SCAN", "starting_structure": "a calculated one from the Materials Project"}, "ground_state": {"method": "r²SCAN", "program": "dft", "energy_above_hull_meV_per_atom": 19, "magnetic_order": "antiferromagnetic"}, "notes_on_the_results": {"notes": ["In the calculated order, spins are opposed in 1/4 of the Pu–Pu pairs at 3.82 Å and in none at 4.69 Å. The real crystal's pattern can be another.", "It isn't an altermagnet, since a translation takes one spin's atoms to the other's, which makes the two spins' bands the same at every k-point. Of the orders that were searched, the best altermagnet lies 26 meV per Pu higher. That compares the best order of each sort on the structure and k-points of the search's rougher runs, and so leaves out what each gains by relaxing.", "The remaining notes are on the crystal's structure and ground state.", "In its magnetic order, a distortion strains the crystal by up to 0.8% and shifts atoms by up to 0.03 Å, which is averaged out in the structure that is given."]}}